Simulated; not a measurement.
{"formula": "Y2Hf4Al3C3", "space_group": "C2/c", "property": "orbital make-up of the electronic states", "method": {"name": "r²SCAN, with Löwdin's projections of the states", "program": "our DFT code", "known_error": "In our tests on 61 crystals, our DFT code and VASP agreed within 0.05 eV on a centre and 1 point on a share nine times in ten, but another choice of orbitals often changes a share by 10 to 60% of itself, and typically moves a centre by 0.1 eV, or by 0.3 for an early metal's d and 0.7 for a metal's p."}, "notes": ["Our DFT code projects the states on free atoms' orbitals, made orthogonal by Löwdin's method, and our own script averages over energy, so counts and shares are approximate.", "A shell's centre is the mean energy of the middle 80% of its filled states, over all its element's atoms, and its marks are the means around their 10% and 90% points. Its count includes its share of the bonds, so a formally empty shell has one too.", "Energies are from the Fermi level, and states are counted down to −17 eV. A shell may have gaps between its marks, so its centre is a mean and needn't be a level. Weight in a distant band can pull a mark far out, and the centre too.", "Densities of states are of both spins, and are converged to about 5%, except beside narrow peaks and in dips. Those at the Fermi level are averaged over about 0.1 eV, so beside a steep edge they take in its tail.", "The rest of the states lies in shells that aren't named, such as most elements' outer s, or in no orbital, as between the atoms. Most metals' empty p shells aren't projected on, so their neighbours' counts and shares take in part of that weight.", "The d shell of Y is wide enough to take in part of the neighbours' states, so its weight in the filled states and at the Fermi level can be too high.", "These states are calculated without spin–orbit coupling, which would split Hf 5d."], "structure": {"cell": {"a": 10.023, "b": 5.793, "c": 14.95, "beta": 103.3}, "sites": [["Y", "8f", 0.0439, 0.0823, 0.8887], ["Hf", "8f", 0.1102, 0.4083, 0.0809], ["Hf", "8f", 0.2268, 0.4197, 0.4192], ["Al", "4e", 0, 0.4285, 0.25], ["Al", "8f", 0.243, 0.1572, 0.2505], ["C", "4c", 0.25, 0.25, 0], ["C", "8f", 0.0867, 0.2602, 0.5001]], "relaxed_in": "r²SCAN", "starting_structure": "a calculated one from the Open Quantum Materials Database"}, "values": {"filled_shells": {"Y 4d": {"electrons_per_atom": 1.9, "centre_eV": -2.4, "lower_mark_eV": null, "upper_mark_eV": -0.5}, "Hf 5d": {"electrons_per_atom": 2.9, "centre_eV": null, "lower_mark_eV": null, "upper_mark_eV": -0.6}, "Al 3p": {"electrons_per_atom": 2.4, "centre_eV": -2.47, "lower_mark_eV": null, "upper_mark_eV": -0.7}, "C 2p": {"electrons_per_atom": 3.3, "centre_eV": -3.0, "lower_mark_eV": -4.5, "upper_mark_eV": -1.8}}, "states_at_the_fermi_level_per_eV_per_atom": 0.32, "mean_states_per_eV_per_atom_in_ranges_from_the_fermi_level": {"−1.5 to 0 eV": 0.5, "−0.3 to 0 eV": 0.25, "0 to 0.3 eV": 0.34, "0 to 1.5 eV": 0.39}, "shares_at_the_fermi_level_percent": {"Hf 5d": 51, "Y 4d": 23, "Al 3p": 13, "C 2p": 6, "the rest": 7}, "states_at_the_fermi_level_per_eV_per_atom_of_its_element": {"Y 4d": 0.45, "Hf 5d": 0.49, "Al 3p": 0.17, "C 2p": 0.076}}, "ground_state": {"method": "r²SCAN", "program": "our DFT code", "energy_above_hull_meV_per_atom": 52, "magnetic_order": "none"}, "notes_on_the_results": {"notes": ["Part of Hf 5d lies far down, among the s bands, which pull its lower mark down to −7.7 eV, and can pull its centre too, which comes out at −2.70 eV, so neither is given as a value.", "Part of Y 4d lies far down, among the s bands, which pull its lower mark down to −7.4 eV, so that isn't given as a value.", "Part of Al 3p lies far down, among the s bands, which pull its lower mark down to −6.1 eV, so that isn't given as a value.", "Within 1.5 eV of the Fermi level the density of states, per eV and atom and averaged over about 0.1 eV, is highest (0.72) at −0.85 eV. It stays above half of that from −1.83 to −0.48 eV, which reaches beyond those 1.5 eV. Within 1.5 eV of the Fermi level it is lowest (0.22) at −0.20 eV."]}, "run_times": {"this_property": ["Our DFT code, r²SCAN single point with density of states (24 atoms, 7×7×7 k-mesh, 14×14×14 k-mesh for the density of states): 10 min on 16 vCPUs (Intel Xeon)."]}}